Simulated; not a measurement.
{"formula": "Hf2ZrNi4Sb4", "space_group": "I-42m", "property": "second-order optical susceptibility", "method": {"name": "r²SCAN perturbation theory to third order, for the electrons at low frequency with the ions held", "program": "The DFT code, with our own scripts for the figures over directions", "known_error": "In our tests on CdTe, ZnGeP₂, GaAs and ZnO, whose gaps in r²SCAN are under 1.5 eV, the largest entries were 1.2, 1.2, 1.35 and 3.2 times those measured with infrared light (ZnO's by Zu et al., arXiv:2304.14532), and a smaller entry was far rougher."}, "notes": ["The response has local fields but no excitons, and keeps r²SCAN's own gap, which is about 0.8 eV on its k-mesh, though a mesh can miss the band edges.", "d is half of χ⁽²⁾, in Voigt's notation with x, y and z along a, b and c. Symmetry, and Kleinman's at low frequency, gives the entries that aren't listed, and all change sign in the inverted crystal.", "A powder's d is Kurtz and Perry's root mean square over orientations, which ignores phase matching. The largest d is a size, without its sign.", "A direction in square brackets is a lattice vector's.", "The values leave out spin–orbit coupling."], "caution": "The crystal's structure or ground state is in some doubt; see the notes after the results.", "values": {"powder_d_pm_per_V": 103, "largest_d_with_pump_and_harmonic_polarised_alike_pm_per_V": 140, "light_polarised_for_that_d": "along [221]", "d_pm_per_V": {"d14": -121}, "refractive_indices_for_light_polarised": {"across c": 4.21, "along c": 4.156}, "miller_ratio_pm_per_V": 0.023}, "structure": {"cell": {"a": 6.053, "c": 11.943}, "sites": [["Hf", "4d", 0, 0.5, 0.25], ["Zr", "2a", 0, 0, 0], ["Ni", "8i", 0.2399, 0.2399, 0.1298], ["Sb", "4c", 0, 0.5, 0], ["Sb", "4e", 0, 0, 0.2631]], "relaxed_in": "r²SCAN", "starting_structure": "a calculated one from the Open Quantum Materials Database"}, "ground_state": {"method": "r²SCAN", "program": "dft", "energy_above_hull_meV_per_atom": 0, "magnetic_order": "none"}, "notes_on_the_results": {"notes": ["Miller's ratio is the powder's d over the cube of the mean linear susceptibility. The run bounds its own numerical error at 0.28 pm/V in an entry of d.", "The remaining notes are on the crystal's structure and ground state.", "Without spin–orbit coupling, a narrow gap in r²SCAN of a compound of Sb, Te, Hg or Tl can be too wide as well as too narrow."]}, "run_times": {"this_property": ["r²SCAN DFPT Raman tensors and χ⁽²⁾ with their ground state (11 atoms, 4×4×4 k-mesh, 6×6×6 k-mesh for the density and further k-points of its own for the field's response): 4.7 min on 16 vCPUs (Intel Xeon)."]}}